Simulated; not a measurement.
{"formula": "BaHfF6", "space_group": "Cmme", "property": "point defect", "of": {"defect": "F vacancy", "site": ["F", "16o", 0.1922, 0.1259, 0.7525]}, "method": {"name": "HSE06 supercell at one k-point, with the atoms held where r²SCAN left them after a search in PBEsol, and corrected for its size", "program": "VASP 6.6.1, with our DFT code for the band gap and the permittivities, and pydefect 0.10.1 for the correction", "known_error": "Seven anion vacancies' levels were 0.5 eV from measured ones on average."}, "notes": ["The remaining notes are on the crystal's structure and ground state.", "The gap of a halide in r²SCAN is typically 25 to 35% too narrow, by our tests.", "With spin–orbit coupling a gap in r²SCAN is usually too narrow, so it needn't be nearer the real one than the gap without."], "caution": "Some of these results are doubtful; see the notes after them.", "values": {"host_band_gap_eV": 9.53, "stable_charges": [1, 0, -1], "further_charges_may_be_stable": true, "transition_levels": [{"charges": "+1/0", "above_valence_band_eV": 8.33, "below_conduction_band_eV": 1.19}, {"charges": "0/-1", "above_valence_band_eV": 8.47, "below_conduction_band_eV": 1.06}]}, "structure": {"cell": {"a": 7.578, "b": 11.487, "c": 5.459}, "sites": [["Ba", "4g", 0, 0.25, 0.4375], ["Hf", "4a", 0.25, 0, 0], ["F", "8m", 0, 0.0656, 0.1571], ["F", "16o", 0.1922, 0.1259, 0.7525]], "relaxed_in": "r²SCAN", "starting_structure": "a calculated one from the Materials Project"}, "ground_state": {"method": "r²SCAN", "program": "our DFT code", "energy_above_hull_meV_per_atom": 9, "magnetic_order": "none"}, "notes_on_the_results": {"notes": ["Charges from +1 to −1 were calculated, in a supercell of 96 atoms whose images lie 10.9 Å apart. There, at one mean-value k-point, away from Γ, VASP relaxed seven defect structures with PBEsol, and then, with r²SCAN, the best at each charge that the defect held. A relaxation stops, often at its first step in the second functional, once it is predicted to gain under 4 meV more in the first or 8 meV in the second, and that gain is counted. One that runs out of steps may have up to 50 meV left. The size correction (after Kumagai and Oba) uses a static permittivity of 8.2 to 13.3 by axis. Of two sites it is on the one that is lowest at a charge of +1, by 0.02 eV in PBEsol. Its other charges were started only there, and on another site its levels may differ.", "VASP then ran HSE06 on three of the defect's structures and on the perfect cell, with the atoms held. Those are the states that were stable in r²SCAN or might become so, and the hybrid hasn't tested any other charge. The valence-band top is the perfect cell's highest level, moved by r²SCAN's step from its k-point to the true top, and the gap of 9.5 eV is HSE06's by our DFT code. These values leave out spin–orbit coupling, which narrows the ground state's gap by 0.13 eV.", "As the Fermi level rises through the gap, the defect's charge seems to go from +1 to 0, then −1. (+1/0) lies 8.33 eV above the valence-band top and 1.19 eV below the conduction-band bottom. (0/−1) lies 8.47 eV above the valence-band top and 1.06 eV below the conduction-band bottom.", "Counting from the valence-band top, the study from r²SCAN's energies, in the same gap, has (+1/0) at 8.13 eV; (0/−1) at 8.42 eV.", "At a charge of +1, one F atom nearby moves 2.2 Å, into the empty site (so that the vacancy is then on that atom's site), and then has 1 Hf at 2.00 Å and 1 Ba at 2.73 Å. At a charge of 0, with one unpaired electron and 76% of the atoms' spin on one Hf, its nearest Hf (at first 2.03 Å away) moves by under 0.05 Å on average. At a charge of −1, its nearest Hf (at first 2.03 Å away) moves about 0.1 Å inwards.", "At a charge of +1 the vacancy has moved from the site that is named to a neighbouring one, which may be of another kind. Only the nearest neighbours are listed, so longer bonds may be left out.", "The study in r²SCAN has these doubts, which the hybrid hasn't tested. A separate search, for the crystal's doping limits, found this defect lower, with a formation energy at the valence-band top of 9.25 eV at a charge of −1, though perhaps on another site. So a stable charge or a level may be missing or wrong here.", "The charge 0 is stable by only 0.07 eV, which is within this method's error, so it may not be stable at all. In the study in r²SCAN, the last electron at a charge of −1 is bound hardly more deeply, if at all, than one that traps itself in the perfect crystal, which gains 1.53 eV with its self-interaction avoided. So it may belong or pass to the host, and that charge may not be stable. HSE06 often makes so wide a gap too narrow, by a few tenths of an eV or, in the widest, by over 2 eV, so levels may lie further from one edge or both than is given, and one just inside the true gap may be missed.", "The remaining notes are on the crystal's structure and ground state.", "The crystal lies 9 meV per atom above another structure of this formula, one built by analogy with a form of BaZrF₆, in space group P2_1/c."]}, "run_times": {"this_property": ["Our DFT code, r²SCAN single point (16 atoms, 48 k-points): 10 s on 4 vCPUs (AMD EPYC).", "Our DFT code, HSE06 single point with band energies (16 atoms, 36 k-points, bands at 4 k-points): 68 s on 16 vCPUs (AMD EPYC).", "Our DFT code, r²SCAN single point with band energies (16 atoms, 90 k-points, bands at 4 k-points): 14 s on 4 vCPUs (AMD EPYC).", "Our DFT code, r²SCAN DFPT Γ-point phonons, permittivity and Born charges with their ground state (16 atoms, 48 k-points, further k-points of its own for the field's response): 31 s on 16 vCPUs (AMD EPYC).", "pydefect, finite-size charge corrections, 8 runs: 2 to 3 s each on 4 vCPUs, summing to 18 s.", "Its runs, timed or not, include those on the perfect crystal, and the semilocal search for the defect's structures."]}}